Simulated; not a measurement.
{"formula": "ZnInGaTeSe3", "space_group": "P1", "property": "band gap under pressure", "method": {"name": "r²SCAN+rVV10, from cells of slightly less and more volume with the shape and atoms relaxed, at 0 K", "program": "dft", "known_error": "In our tests of r²SCAN on nine mostly stiff crystals without moments, the gap's dE/d ln V was on average 1.0 eV from the measured one and its dE/dP 7 meV per GPa, though a soft crystal's error per GPa can be many times that."}, "notes": ["The slopes leave out spin–orbit coupling, which can change them.", "The remaining notes are on the crystal's structure and ground state.", "The gap in r²SCAN+rVV10 is typically 20 to 30% too narrow, by our tests.", "With spin–orbit coupling a gap in r²SCAN+rVV10 is usually too narrow, so it needn't be nearer the real one than the gap without."], "values": {"gap_slope_with_pressure_meV_per_GPa": 57.2, "gap_slope_with_log_volume_eV": -2.24, "least_direct_gap_slope_with_log_volume_eV": -2.24, "hydrostatic_bulk_modulus_GPa": 39.2}, "structure": {"cell": {"a": 5.818, "b": 5.825, "c": 6.868, "alpha": 113.88, "beta": 113.8, "gamma": 91.31}, "sites": [["Zn", "1a", 0, 0, 0], ["In", "1a", 0.4862, 0.5177, 0.0031], ["Ga", "1a", 0.2585, 0.7765, 0.5142], ["Te", "1a", 0.8811, 0.3746, 0.2923], ["Se", "1a", 0.0983, 0.1192, 0.7326], ["Se", "1a", 0.3786, 0.9176, 0.2747], ["Se", "1a", 0.6223, 0.636, 0.7316]], "relaxed_in": "r²SCAN+rVV10", "starting_structure": "a calculated one from the Open Quantum Materials Database"}, "ground_state": {"method": "r²SCAN+rVV10", "program": "dft", "energy_above_hull_meV_per_atom": 19, "band_gap_eV": 1.55, "band_gap_with_spin_orbit_eV": 1.44, "magnetic_order": "none"}, "notes_on_the_results": {"notes": ["With 2% less and more volume (steps of 0.02 in ln V), and the shape and atoms relaxed, the pressure changes by +0.81 and −0.75 GPa, which is a bulk modulus of 39.2 GPa. Each 1% of volume changes a by 0.37%, b by 0.36% and c by 0.24%, and the angles too.", "The r²SCAN+rVV10 gap changes by +43 meV when squeezed and by −47 meV when stretched, so dE/d ln V is −2.24 eV and dE/dP is 57.2 meV per GPa.", "The gap stays direct, so the least direct gap has nearly the same slope."]}, "run_times": {"this_property": ["r²SCAN+rVV10 relaxation in a fixed cell, 9 runs (7 atoms, 240 k-points): from 19 s (1 step) to 63 s (5 steps) on 16 vCPUs (AMD EPYC), summing to 6.2 min.", "r²SCAN+rVV10 single point with band energies, 3 runs (7 atoms, 4×4×4 k-mesh): from 12 s (bands at 106 k-points) to 14 s (bands at 96 k-points) on 16 vCPUs (AMD EPYC), summing to 40 s.", "Together these used 1.8 vCPU-hours."]}}